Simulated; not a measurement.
{"formula": "Cs3Hg2MnCl9", "space_group": "R-3m", "property": "magnetocrystalline anisotropy and orbital moments", "method": {"name": "r²SCAN with spin–orbit coupling, in the projected form, by second variation", "program": "dft", "known_error": "On insulators with first-row d³ or high-spin d⁵ ions in our tests, it missed the measured anisotropy by up to 0.35 meV per magnetic atom. On eight of those in the DFT code, second variation missed by up to 0.13 meV, which was half of that crystal's measured value, and gave the wrong sign for one with a tiny anisotropy. r²SCAN has no unique form for spins that can tilt. On 60 random magnets with small cells, in the DFT code but with older PAW data and coarser k-meshes, the spin–orbit part in its multicollinear form, which we trust less, differed from the projected form's by a median of 21%, and had the other sign for 6. In the projected form, second variation came within 10% of self-consistent runs for 56 of the 58 of those that had both."}, "notes": ["These values belong to the calculated collinear order, which may well not be the real one, and another order would have others.", "With so heavy an element, second variation can be a third off a self-consistent result.", "The anisotropy is for 0 K, and includes the dipolar energy. We haven't tested the orbital moments against measurements.", "An element's sites are numbered as they come in the structure.", "The remaining notes are on the crystal's structure and ground state.", "In our tests on five chlorides and bromides, the gap in r²SCAN with a U was up to 1.5 eV too narrow.", "r²SCAN+U+rVV10 can choose the wrong magnetic order, or give one to a crystal that really has none."], "caution": "The crystal's structure or ground state is in some doubt; see the notes after the results.", "values": {"anisotropy_constant_MJ_per_m3": 0.026, "anisotropy_energy_meV_per_magnetic_atom": 0.07, "easy_axis": "[0.03 0.07 1]", "hard_axis": "[0.50 1 0]", "direction_is_clear_of_the_known_error": false, "orbital_moments_μB": {"spins along [0.03 0.07 1]": {"Mn": 0.005}, "spins along a": {"Mn": 0.004}}}, "structure": {"cell": {"a": 7.347, "c": 28.275}, "sites": [["Cs", "3a", 0, 0, 0], ["Cs", "6c", 0, 0, 0.2212], ["Hg", "6c", 0, 0, 0.3873], ["Mn", "3b", 0, 0, 0.5], ["Cl", "9e", 0.5, 0, 0], ["Cl", "18h", 0.1631, 0.8369, 0.5529]], "relaxed_in": "r²SCAN+U+rVV10 (U = 1.7 eV on Mn)", "starting_structure": "a calculated one, made by putting other elements into a structure from the Materials Project or the Crystallography Open Database and relaxing it with the learned potential PET-OMat"}, "ground_state": {"method": "r²SCAN+U+rVV10", "program": "dft", "energy_above_hull_meV_per_atom": 13, "magnetic_order": "antiferromagnetic", "kind_of_order_is_decided_in_this_method": false}, "notes_on_the_results": {"notes": ["In the calculated order, spins are opposed in 2/3 of the Mn–Mn pairs at 7.35 Å and in 1/3 at 10.34 Å. The real crystal's pattern can be another.", "Spin–orbit coupling is added to the collinear state by second variation. In r²SCAN the spin moments within atomic spheres are Mn ±4.46, Cl2 ±0.03 μB. This calculation leaves out the U, so its moments and gap differ from the ground state's. Without spin–orbit coupling, and on a rough k-mesh, the gap is about 1.1 eV.", "The easiest direction comes out as [0.03 0.07 1]. Spins along a cost 0.070 meV per magnetic atom more, and along [0.50 1 0], the hardest, 0.088. The barrier between the first two is K = 0.0256 MJ/m³. In our tests on insulators semilocal functionals have missed by as much as this K, so which direction is easiest is in some doubt. The order has less symmetry than the crystal, and this is for the domain whose spins are reversed by the shortest step along [110] and kept by that along a.", "In meV per magnetic atom, the energy along a less that along [0.03 0.07 1] is made of +0.073 from spin–orbit coupling in second variation and −0.003 from the dipolar fields between the atoms (without a sample's shape). Half the change in each element's spin–orbit energy is Cs +0.000, Hg +0.039, Mn +0.034, Cl +0.000. That splits what two elements cause together equally between them, and would add up to the first part if second order were exact.", "Orbital moments are means over a site's atoms, projected on orthogonalised (Löwdin) atomic orbitals, in second variation, and positive where parallel to the atom's spin.", "The dipolar part is summed over the spin density of the run without spin–orbit coupling. It leaves out each atom's field on itself, taking an atom to be all the points that lie nearest to it.", "In its projected form, r²SCAN sees the spin density only along the direction that is being tested, so a tilt of the spins away from that direction has no exchange field.", "The finest k-mesh has 120 points, with a smearing of 0.05 eV. The directions are compared by their free energies at that smearing. The PAW data and the cutoff, of 528 eV, are the defaults of the DFT code.", "The remaining notes are on the crystal's structure and ground state.", "The magnetic order is undecided, since the lowest states are too close to rank with confidence. The spins lie 7.3 Å or more apart and hardly couple, so they would be paramagnetic at all but the lowest temperatures."]}, "run_times": {"this_property": ["r²SCAN single point (30 atoms, 15 k-points, spin-polarised): 1.7 min on 8 vCPUs (Intel Xeon).", "NumPy and SciPy, dipolar sum over the spin density: 46 s on 8 vCPUs (Intel Xeon).", "r²SCAN single point with force-theorem magnetic anisotropy, continued from the converged state, 2 runs (30 atoms, 15 k-points, spin-polarised): 75 s and 4.1 min (120-point k-mesh for the non-self-consistent bands) on 8 vCPUs (Intel Xeon).", "Together these used 63 vCPU-minutes."]}}